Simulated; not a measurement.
{"formula": "ThAgPO", "space_group": "P4/nmm", "property": "Bader charges", "method": {"name": "r²SCAN, with Bader's analysis of the density", "program": "our DFT code", "known_error": "In our tests on over 100 crystals, our DFT code's and VASP's mean charges of an element differed by 0.01 e in the median, and by about 0.3 e at most, in perchlorates, where our DFT code's match a calculation with all the electrons."}, "notes": ["A Bader charge is not an oxidation state: in a salt it's usually smaller, and in an alloy it also counts how the atoms share the space.", "Our own script averages the atoms' charges, and gives any maximum of the density on a bond between two like atoms of a non-metal or metalloid to those atoms.", "The values leave out spin–orbit coupling.", "The remaining notes are on the crystal's structure and ground state.", "r²SCAN puts Cu's and Ag's filled d levels too high, so such a compound's gap is typically 0.6 to 1.1 eV too narrow, and can close."], "values": {"mean_charges_e": {"Th": 2.47, "Ag": 0.09, "P": -1.19, "O": -1.37}, "mean_basin_volumes_Å3": {"Th": 18.9, "Ag": 17.2, "P": 22.0, "O": 11.7}}, "structure": {"origin_choice": 2, "cell": {"a": 3.973, "c": 8.843}, "sites": [["Th", "2c", 0.25, 0.25, 0.3467], ["Ag", "2a", 0.75, 0.25, 0], ["P", "2c", 0.25, 0.25, 0.7989], ["O", "2b", 0.75, 0.25, 0.5]], "relaxed_in": "r²SCAN", "starting_structure": "a calculated one from the Materials Project"}, "ground_state": {"method": "r²SCAN", "program": "our DFT code", "energy_above_hull_meV_per_atom": 0, "magnetic_order": "none"}, "run_times": {"this_property": ["Our DFT code, r²SCAN single point with Bader charges (8 atoms, 294 k-points): 7 s on 4 vCPUs (AMD EPYC)."]}}